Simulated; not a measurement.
{"material": "amorphous Si₄₀Al₃₀P₃₀ oxide", "nominal_atomic_percent": {"Al": 10.0, "O": 66.67, "P": 10.0, "Si": 13.33}, "how_its_cells_were_made": "The learned potential PET-MAD-S 1.6 cooled 6 melts of about 100 atoms (starting temperature 3900 to 4400 K) at 87 to 96 K/ps, with its pressure corrected to DFT's, to 45% of their starting temperature, and then to 300 K in a few ps. VASP, in r²SCAN+rVV10 without spin, then relaxed each glass's atoms and volume at 0 K. Springs kept the hot anions from pairing. So fast a quench leaves more disorder than a real glass has, and the composition may really crystallise or unmix.", "cell": "Number 1 of 6. One cell's values scatter about the glass's.", "atoms_in_the_cell": {"Al": 10, "O": 66, "P": 10, "Si": 13}, "structure": {"method": "A learned potential's quench, last relaxed in r²SCAN+rVV10 by our DFT code.", "cubic_cell_side_angstrom": 11.171, "positions_angstrom": {"Al": [[1.71, 8.14, 4.68], [9.3, 4.6, 6.72], [4.55, 0.34, 7.63], [0.89, 8.39, 7.85], [7.84, 1.7, 10.26], [6.91, 3.03, 2.58], [1.73, 4.92, 2.78], [10.14, 0.34, 4.01], [5.81, 7.58, 5.33], [9.75, 9.6, 6.27]], "O": [[1.77, 6.35, 4.88], [2.71, 10.27, 1.71], [8.45, 10.71, 6.76], [3.77, 7.83, 2.01], [7.7, 7.55, 8.88], [6.16, 1.88, 10.56], [3.56, 6.09, 8.27], [2.48, 1.51, 2.99], [2.01, 4.89, 9.9], [6.95, 7.96, 6.57], [5.7, 6.3, 1.86], [8.78, 3.16, 10.37], [2.65, 8.4, 7.7], [8.27, 1.15, 8.66], [10.25, 8.23, 1.61], [0.02, 2.78, 9.9], [0.38, 8.75, 9.49], [2.95, 9.32, 4.69], [8.14, 8.1, 0.17], [6.65, 2.62, 4.28], [8.56, 0.42, 0.1], [5.52, 3.23, 1.63], [7.63, 4.64, 2.65], [0.57, 6.25, 2.26], [6.36, 9.52, 10.1], [1.21, 1.62, 8.01], [10.04, 9.93, 4.65], [1.3, 3.72, 3.91], [7.57, 1.38, 2.12], [10.3, 5.16, 9.95], [4.93, 8.08, 8.61], [3.87, 1.9, 7.73], [10.55, 5.42, 5.86], [5.44, 9.1, 4.55], [9.72, 3.59, 8.06], [1.45, 8.14, 0.84], [6.25, 11.14, 7.82], [4.34, 10.86, 6.0], [10.94, 0.33, 9.62], [1.93, 4.11, 1.26], [8.11, 9.98, 1.98], [4.36, 7.27, 6.28], [3.93, 3.3, 10.77], [2.4, 2.06, 5.62], [4.4, 11.03, 3.5], [9.03, 9.71, 9.43], [1.96, 1.29, 10.45], [0.31, 1.27, 4.42], [4.31, 1.02, 1.08], [6.34, 6.29, 4.37], [0.55, 8.01, 6.08], [8.74, 1.27, 4.61], [3.83, 8.85, 10.86], [9.34, 8.01, 7.01], [3.45, 5.58, 2.92], [3.73, 5.85, 0.43], [0.9, 8.53, 3.22], [2.19, 3.97, 7.39], [9.91, 0.45, 2.24], [4.05, 10.54, 8.96], [7.21, 1.75, 6.5], [10.99, 9.96, 7.5], [8.12, 5.81, 7.2], [7.99, 7.34, 2.65], [8.57, 3.59, 5.53], [1.07, 6.28, 7.7]], "P": [[3.86, 7.48, 7.68], [4.28, 10.08, 4.71], [7.59, 0.54, 7.46], [8.04, 7.31, 7.39], [7.84, 2.32, 5.17], [4.17, 6.32, 1.83], [8.54, 0.32, 1.62], [0.48, 7.73, 2.0], [9.95, 3.79, 9.58], [0.84, 1.49, 9.55]], "Si": [[5.0, 2.35, 0.39], [10.6, 10.0, 9.12], [2.93, 8.86, 1.01], [2.16, 5.22, 8.37], [3.43, 0.46, 2.28], [6.99, 6.06, 2.92], [1.58, 2.17, 4.2], [7.81, 8.79, 9.94], [8.61, 8.43, 1.66], [2.86, 4.42, 0.03], [2.45, 2.37, 7.18], [0.65, 6.31, 6.05], [4.8, 9.36, 9.67]]}}, "density": {"method": "The volume that VASP's r²SCAN+rVV10 gave after the learned potential's quench.", "known_error": "It was 4% from the measured density (root mean square) in 45 oxide glasses and dense films.", "g_per_cm3": 2.38}, "thermal_conductivity": {"method": "Calculated by the harmonic theory of Allen and Feldman, in r²SCAN+rVV10 without spin, by our plane-wave PAW DFT code. That relaxed the cell's atoms again at its volume, to 0.003 eV/Å, and found its force constants by perturbation theory, at 500 eV and Γ. They were interpolated to 4×4×4 wavevectors, with the long-ranged forces of the Born charges. A mode's diffusivity sums its couplings to the others by the heat flux, and we gave that sum's delta function a Gaussian's standard deviation of 1.5 meV, which is four spacings of the lower half of the modes. The modes have Bose–Einstein statistics, and the structure is frozen at every temperature. Anharmonicity, the long free paths of sound waves, any electrons' heat and a film's interfaces are left out.", "known_error": "It usually reads low, and it failed its check on films. For about 55 bulk oxide glasses at room temperature, it gave a median 0.8 of the measured value, and 0.65 to 1.1 for eight in ten. About a quarter of those were measured as diffusivities, which we multiplied by our own heat capacities. For 19 oxide and nitride films the median was 0.8 too, but that range was 0.5 to 1.6, and it predicted the changes between one laboratory's films no better than assuming none. In–Zn and In–Ga–Zn oxides read 0.45 to 0.75, and no oxide of Hf or Zr could be checked. Other temperatures are nearly unchecked, and the cold values can be much lower still, as Si₃N₄'s was at 100 K.", "cautions": ["Some of these results are doubtful; see the notes after them."], "at_300_k_w_per_m_k": 0.87, "along_x_y_and_z_at_300_k_w_per_m_k": [0.855, 0.908, 0.845], "by_temperature_w_per_m_k": {"100 K": 0.448, "150 K": 0.61, "200 K": 0.724, "250 K": 0.807, "300 K": 0.87, "400 K": 0.957, "500 K": 1.01, "600 K": 1.05}, "notes_on_the_results": {"cautions": ["In this cell, some interpolated modes away from Γ are imaginary, and are left out."]}}, "dielectric_response": {"method": "Perturbation theory in r²SCAN+rVV10 by our DFT code, on a shifted 2×2×2 mesh, with the ions' part from the harmonic modes at Γ. One soft mode can dominate that part in a cell.", "known_error": "These weren't themselves checked against measurements. In 356 oxide cells both constants were a median 2% above those of a method in VASP, whose static constant erred by about 25% against measured oxides. That one was 1.6 to 1.8 times too high for five of nine films with much La or Zr, and only 0.4 to 0.6 of the four highest measured constants, those of Nb₂O₅, SrTa₂O₆, LaLuO₃ and a bismuth borate.", "electronic_dielectric_constant": 2.24, "static_dielectric_constant": 4.53, "mean_born_charges_e": {"Al": 2.75, "O": -1.59, "P": 3.49, "Si": 3.28}}, "run_times": ["r²SCAN+rVV10 relaxation, perturbation theory with a field and Allen–Feldman sums in our DFT code (99 atoms): 432 s on 16 vCPUs (AMD EPYC)."]}